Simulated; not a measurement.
{"formula": "LaAlO3", "space_group": "P-1", "property": "electric field gradients and quadrupole couplings", "method": {"name": "r²SCAN", "program": "dft", "known_error": "In our tests on 74 crystals, 83 quadrupole couplings of various elements lay typically 10% from the measured ones, and within 25% four times in five, though small ones can be far off."}, "notes": ["The gradients are for atoms at rest. Vzz is the tensor's principal value of largest size. A coupling is the size of eQVzz/h, for the isotope's tabulated quadrupole moment Q (Stone, IAEA, INDC(NDS)-0833, 2021). A site's number counts its element's sites in the structure's order.", "The remaining notes are on the crystal's structure and ground state.", "The gap in r²SCAN is typically 20 to 30% too narrow, by our tests."], "values": {"sites": {"La1": {"Vzz_1e21_V_per_m2": 28.5, "asymmetry": 0.45, "isotope": "139La", "quadrupole_coupling_size_MHz": 142, "highest_NQR_line_MHz": 29.8}, "La2": {"Vzz_1e21_V_per_m2": 14.7, "asymmetry": 0.6, "isotope": "139La", "quadrupole_coupling_size_MHz": 73.1, "highest_NQR_line_MHz": 15.1}, "La3": {"Vzz_1e21_V_per_m2": 17.6, "asymmetry": 0.48, "isotope": "139La", "quadrupole_coupling_size_MHz": 87.9, "highest_NQR_line_MHz": 18.4}, "Al1": {"Vzz_1e21_V_per_m2": -2.95, "asymmetry": 0.56, "Vzz_axis": "at 17° to its shortest bond (to O)", "isotope": "27Al", "quadrupole_coupling_size_MHz": 10.5, "highest_NQR_line_MHz": 2.98}, "Al2": {"Vzz_1e21_V_per_m2": 1.89, "asymmetry": 0.43, "Vzz_axis": "at 85° to its shortest bond (to O)", "isotope": "27Al", "quadrupole_coupling_size_MHz": 6.72, "highest_NQR_line_MHz": 1.95}, "Al3": {"Vzz_1e21_V_per_m2": 2.4, "asymmetry": 0.61, "Vzz_axis": "at 84° to its shortest bond (to O)", "isotope": "27Al", "quadrupole_coupling_size_MHz": 8.49, "highest_NQR_line_MHz": 2.4}, "O1": {"Vzz_1e21_V_per_m2": 1.7, "asymmetry": 0.48, "isotope": "17O", "quadrupole_coupling_size_MHz": 1.05, "highest_NQR_line_MHz": 0.303}, "O2": {"Vzz_1e21_V_per_m2": 1.89, "asymmetry": 0.4, "isotope": "17O", "quadrupole_coupling_size_MHz": 1.17, "highest_NQR_line_MHz": 0.34}, "O3": {"Vzz_1e21_V_per_m2": 2.22, "asymmetry": 0.26, "isotope": "17O", "quadrupole_coupling_size_MHz": 1.37, "highest_NQR_line_MHz": 0.407}, "O4": {"Vzz_1e21_V_per_m2": -2.93, "asymmetry": 0.19, "isotope": "17O", "quadrupole_coupling_size_MHz": 1.81, "highest_NQR_line_MHz": 0.54}, "O5": {"Vzz_1e21_V_per_m2": -1.6, "asymmetry": 0.74, "isotope": "17O", "quadrupole_coupling_size_MHz": 0.991, "highest_NQR_line_MHz": 0.273}, "O6": {"Vzz_1e21_V_per_m2": 1.97, "asymmetry": 0.76, "isotope": "17O", "quadrupole_coupling_size_MHz": 1.22, "highest_NQR_line_MHz": 0.335}, "O7": {"Vzz_1e21_V_per_m2": -1.37, "asymmetry": 0.2, "isotope": "17O", "quadrupole_coupling_size_MHz": 0.847, "highest_NQR_line_MHz": 0.252}, "O8": {"Vzz_1e21_V_per_m2": 1.09, "asymmetry": 0.38, "isotope": "17O", "quadrupole_coupling_size_MHz": 0.676, "highest_NQR_line_MHz": 0.198}, "O9": {"Vzz_1e21_V_per_m2": -1.49, "asymmetry": 0.06, "isotope": "17O", "quadrupole_coupling_size_MHz": 0.923, "highest_NQR_line_MHz": 0.277}}}, "structure": {"cell": {"a": 6.776, "b": 7.866, "c": 8.026, "alpha": 102.93, "beta": 92.7, "gamma": 93.4}, "sites": [["La", "2i", 0.0789, 0.2505, 0.0258], ["La", "2i", 0.2774, 0.4045, 0.6117], ["La", "2i", 0.3714, 0.9184, 0.6871], ["Al", "2i", 0.1485, 0.9782, 0.2963], ["Al", "2i", 0.1866, 0.6044, 0.3015], ["Al", "2i", 0.4132, 0.7229, 0.0353], ["O", "2i", 0.041, 0.4193, 0.313], ["O", "2i", 0.0404, 0.7831, 0.3356], ["O", "2i", 0.0478, 0.9471, 0.8097], ["O", "2i", 0.2253, 0.5731, 0.0791], ["O", "2i", 0.3083, 0.0918, 0.4631], ["O", "2i", 0.309, 0.926, 0.1225], ["O", "2i", 0.3576, 0.2496, 0.8484], ["O", "2i", 0.3803, 0.6397, 0.4555], ["O", "2i", 0.4307, 0.682, 0.8158]], "relaxed_in": "r²SCAN", "starting_structure": "a calculated one from the Alexandria database"}, "ground_state": {"method": "r²SCAN", "program": "dft", "energy_above_hull_meV_per_atom": 122, "magnetic_order": "none"}, "notes_on_the_results": {"notes": ["By Löwdin's projections, Al1's p orbital along the axis of Vzz holds 0.47 electrons, and the two across it 0.41 each on average; Al2's p orbital along the axis of Vzz holds 0.42 electrons, and the two across it 0.44 each on average; Al3's p orbital along the axis of Vzz holds 0.41 electrons, and the two across it 0.44 each on average. These counts move charge from anions to cations, so they compare only between sites with like neighbours, and to about 0.03 electron. In our tests an imbalance of under 0.2 electron followed the gradient poorly.", "The remaining notes are on the crystal's structure and ground state.", "The crystal lies 122 meV per atom above another structure of this formula, a measured one (COD 1521190) in space group R-3c."]}, "run_times": {"this_property": ["r²SCAN single point with electric field gradients (30 atoms, 96 k-points): 40 s on 16 vCPUs (Intel Xeon).", "r²SCAN single point (30 atoms, 96 k-points): 56 s on 16 vCPUs (Intel Xeon).", "Together these used 26 vCPU-minutes."]}}